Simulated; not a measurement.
{"series": "Exchange of hydroxide, oxide or water for C₅H₈O₂, to give Hf(IV) with n × acetylacetonate, at a net charge of +2", "what_changes": "the number of ligands, n", "about": "These values are gathered from the members' own records, and the series may have further members that aren't given here. A pair of members is compared in the methods that have both. The methods disagree on it if two put it in opposite orders, each by more than any stated margin, and it's otherwise too close to tell if one is within that margin. Signs are counted likewise. A percentage is null where the mean size is within the margin. Agreement between methods doesn't show that they're right.", "quantities": [{"quantity": "log₁₀ K of exchange, with 12 outer waters", "methods_and_checks": ["Single points in def2-TZVPD and SMD water, with any CCSD(T) in a local approximation (DLPNO) and near its basis limit, on B3LYP-D4's structures and vibrations of the lowest forms that a learned potential proposed, at 25 °C. Any CCSD(T) has ωB97M-V's outer waters. All methods share their arrangements, which scatter by about 6 kJ/mol a solute, so small differences between members may be chance. We found too few measured constants of this sort to check it. As a rough guide, this is the check of our binding constants. Against 553 binding constants that were measured, or follow from measured constants, ωB97M-V's values with 12 outer waters were 2.5 powers of ten off on average (50% of their mean size), with a mean error of +1.8."], "members": [{"member": "n = 1", "note": "[Hf(OH)₂(H₂O)₆]²⁺ + C₅H₈O₂ ⇌ [Hf(C₅H₇O₂)(OH)(H₂O)₄]²⁺ + 3 H₂O.", "ωB97M-V": 8.2, "PBE0-D3(BJ)": 12.5, "r²SCAN-D4": 10.6}, {"member": "n = 2", "note": "[Hf(C₅H₇O₂)(OH)(H₂O)₄]²⁺ + C₅H₈O₂ ⇌ [Hf(C₅H₇O₂)₂(H₂O)₄]²⁺ + H₂O.", "ωB97M-V": 2.9, "PBE0-D3(BJ)": 2.8, "r²SCAN-D4": 4.9}], "agreement": {"margin": 0.5, "all methods": {"on_each_member's_sign": {"agree": 2, "disagree": 0}, "on_each_pair's_order": {"agree": 1, "disagree": 0}}, "PBE0-D3(BJ) against ωB97M-V": {"on_each_member's_sign": {"agree": 2, "disagree": 0}, "on_each_pair's_order": {"agree": 1, "disagree": 0}, "mean_difference": 2.1, "mean_absolute_difference_as_percent_of_the_mean_size": 39.6, "mean_absolute_difference_in_changes_between_members_as_percent_of_their_mean_size": 83.0}, "r²SCAN-D4 against ωB97M-V": {"on_each_member's_sign": {"agree": 2, "disagree": 0}, "on_each_pair's_order": {"agree": 1, "disagree": 0}, "mean_difference": 2.2, "mean_absolute_difference_as_percent_of_the_mean_size": 39.6, "mean_absolute_difference_in_changes_between_members_as_percent_of_their_mean_size": 7.5}}}, {"quantity": "log₁₀ K of exchange, with no outer waters", "methods_and_checks": ["Single points in def2-TZVPD and SMD water, with any CCSD(T) in a local approximation (DLPNO) and near its basis limit, on B3LYP-D4's structures and vibrations of the lowest forms that a learned potential proposed, at 25 °C. Each species' form was chosen by ωB97M-V, allowing for outer waters, and so needn't be its lowest without them, or in another method. We found too few measured constants of this sort to check it. As a rough guide, this is the check of our binding constants. Against 553 binding constants that were measured, or follow from measured constants, ωB97M-V's values with no outer waters were 9.3 powers of ten off on average (185% of their mean size), with a mean error of +9.3."], "members": [{"member": "n = 1", "note": "[Hf(OH)₂(H₂O)₆]²⁺ + C₅H₈O₂ ⇌ [Hf(C₅H₇O₂)(OH)(H₂O)₄]²⁺ + 3 H₂O.", "ωB97M-V": 8.5, "PBE0-D3(BJ)": 11.6, "r²SCAN-D4": 10.3, "LC-ωPBE-D3(BJ)": 9.0}, {"member": "n = 2", "note": "[Hf(C₅H₇O₂)(OH)(H₂O)₄]²⁺ + C₅H₈O₂ ⇌ [Hf(C₅H₇O₂)₂(H₂O)₄]²⁺ + H₂O.", "ωB97M-V": 5.5, "PBE0-D3(BJ)": 6.2, "r²SCAN-D4": 7.7, "LC-ωPBE-D3(BJ)": 3.7}], "agreement": {"margin": 0.5, "all methods": {"on_each_member's_sign": {"agree": 2, "disagree": 0}, "on_each_pair's_order": {"agree": 1, "disagree": 0}}, "PBE0-D3(BJ) against ωB97M-V": {"on_each_member's_sign": {"agree": 2, "disagree": 0}, "on_each_pair's_order": {"agree": 1, "disagree": 0}, "mean_difference": 1.9, "mean_absolute_difference_as_percent_of_the_mean_size": 27.1, "mean_absolute_difference_in_changes_between_members_as_percent_of_their_mean_size": 80.0}, "r²SCAN-D4 against ωB97M-V": {"on_each_member's_sign": {"agree": 2, "disagree": 0}, "on_each_pair's_order": {"agree": 1, "disagree": 0}, "mean_difference": 2.0, "mean_absolute_difference_as_percent_of_the_mean_size": 28.6, "mean_absolute_difference_in_changes_between_members_as_percent_of_their_mean_size": 13.3}, "LC-ωPBE-D3(BJ) against ωB97M-V": {"on_each_member's_sign": {"agree": 2, "disagree": 0}, "on_each_pair's_order": {"agree": 1, "disagree": 0}, "mean_difference": -0.65, "mean_absolute_difference_as_percent_of_the_mean_size": 16.4, "mean_absolute_difference_in_changes_between_members_as_percent_of_their_mean_size": 76.7}}}, {"quantity": "the product's shortest bond from the centre to that ligand, in Å", "methods_and_checks": ["B3LYP-D4 in C-PCM water, with no outer waters. Each species' form was chosen by ωB97M-V, allowing for outer waters, and so needn't be its lowest without them, or in another method."], "members": [{"member": "n = 1", "note": "In [Hf(C₅H₇O₂)(OH)(H₂O)₄]²⁺.", "B3LYP-D4": 2.115}, {"member": "n = 2", "note": "In [Hf(C₅H₇O₂)₂(H₂O)₄]²⁺.", "B3LYP-D4": 2.127}]}]}